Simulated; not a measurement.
{"formula": "Sr2CaAs2", "space_group": "P-3m1", "property": "refractive index and optical absorption", "method": {"name": "r²SCAN+rVV10 by independent particles, moved to HSE06's gap, without excitons, local fields, phonons or spin–orbit coupling", "program": "dft", "known_error": "In our tests on 54 crystals with direct gaps over 1.2 eV, it missed the refractive index measured below the gap by 3% on average, while Abbe numbers were about a quarter too high, and absorption near the edge was often only half the measured."}, "notes": ["The onsets share the error of HSE06's gap. In our tests on 150 semiconductors to which it gave 1 to 4 eV, HSE06 missed the measured gap by 0.3 eV on average, and was up to about 1 eV too narrow in ionic ones."], "caution": "The crystal's structure or ground state is in some doubt; see the notes after the results.", "values": {"refractive_index_at_long_wavelengths": 2.84, "electronic_permittivity": 8.07, "refractive_index_at_589_nm": 3.63, "refractive_index_at_589_nm_by_polarisation": {"across c": 3.8, "along c": 3.28}, "birefringence_at_long_wavelengths": 0.086, "birefringence_at_589_nm": 0.523, "abbe_number": null, "onset_of_direct_absorption_at_1_per_μm_eV": 1.73, "onset_above_band_gap_eV": 0.64, "onset_of_direct_absorption_at_10_per_μm_eV": 1.99, "direct_absorption_at_589_nm_per_μm": 16, "efficiency_of_an_ideal_solar_cell_0.5_μm_thick_by_direct_absorption_percent": 20.5}, "structure": {"cell": {"a": 5.145, "c": 6.673}, "sites": [["Sr", "2d", "1/3", "2/3", 0.3082], ["Ca", "1a", 0, 0, 0], ["As", "2d", "1/3", "2/3", 0.792]], "relaxed_in": "r²SCAN+rVV10", "starting_structure": "a guess, made by putting other elements into another crystal's structure, and relaxing or resizing it with learned potentials"}, "ground_state": {"method": "r²SCAN+rVV10", "program": "dft", "energy_above_hull_meV_per_atom": 80, "magnetic_order": "none"}, "notes_on_the_results": {"notes": ["Every transition is moved up by 0.12 eV, which makes the least direct gap 1.23 eV, as in HSE06. The band gap in HSE06 is 1.09 eV, and without phonons nothing is absorbed between the two.", "The transition across r²SCAN+rVV10's least direct gap, at Γ, is allowed: its Kane energy 2|p|²/m is 1.36 eV, as a mean over polarisations (0.00 across c and 4.1 along c).", "Direct absorption that is under 1 per μm, but can still matter in a thick piece, begins at the least direct gap of 1.23 eV.", "Some polarisation reaches 1 per μm at 1.29 eV, and at 1.83 eV all of them do, a spread of 0.54 eV. By axis, it is first reached at 1.83 eV across c and 1.29 eV along c.", "Up to 8 eV, the mean ε₂, smoothed by 0.1 eV, has peaks of 11 at 3.1 eV and 9.0 at 4.8 eV.", "Light of 589 nm lies above the direct gap, so the index there is the real part of a complex one, which we haven't tested and which can change fast with the wavelength. The mean index doesn't rise from 656 nm to 486, where it is 3.59 and 3.34, so it has no Abbe number.", "Sunlight (AM1.5G) offers 44.3 mA/cm² above the band gap of 1.09 eV, of which a film 500 nm thick on a mirror, with no reflection at its front, absorbs 28.2 by direct transitions. With only the radiative loss of a perfect absorber with that gap, a film's efficiency would be 20.5%.", "The remaining notes are on the crystal's structure and ground state.", "Another structure of this formula, one from Alexandria in space group Ibam, lies 24 meV per atom below the crystal.", "At its size, the gap in r²SCAN+rVV10 is typically 20 to 40% too narrow, by our tests, and can be under half the real one."]}, "run_times": {"this_property": ["HSE06 single point (5 atoms, 108 k-points): 8 s on 16 vCPUs (AMD EPYC).", "r²SCAN+rVV10 single point with independent-particle optics (5 atoms, 288 k-points, 73 bands, k·p interpolation between the k-points): 37 s on 4 vCPUs (AMD EPYC).", "r²SCAN+rVV10 single point with independent-particle optics (5 atoms, 288 k-points, 1 k-point for the optics, 24 empty bands): 14 s on 4 vCPUs (AMD EPYC).", "Together these used 5.5 vCPU-minutes."]}}